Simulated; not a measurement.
{"formula": "BaAuSeF", "space_group": "Cmme", "property": "electric field gradients and quadrupole couplings", "method": {"name": "r²SCAN", "program": "dft", "known_error": "These runs use's own PAW data, which differ from the ground state's."}, "notes": ["The gradients are for atoms at rest. Vzz is the tensor's principal value of largest size. A coupling is the size of eQVzz/h, for the isotope's tabulated quadrupole moment Q (Stone, IAEA, INDC(NDS)-0833, 2021).", "Spin–orbit coupling is left out, which can move the gradients at and beside Au. In our tests it moved some heavy elements' by next to nothing, and Bi's in Bi₂Se₃ by over half.", "The remaining notes are on the crystal's structure and ground state.", "In our tests on compounds of Rh, Ir, Pd, Pt or Au with oxygen or a halogen, the gap in r²SCAN was typically 30 to 50% narrower than HSE06's, which may itself be too wide.", "With spin–orbit coupling a gap in r²SCAN is usually too narrow, so it needn't be nearer the real one than the gap without."], "values": {"sites": {"Ba": {"Vzz_1e21_V_per_m2": -5.32, "asymmetry": 0.61, "isotope": "137Ba", "quadrupole_coupling_size_MHz": 30.4, "highest_NQR_line_MHz": 16.1}, "Au": {"Vzz_1e21_V_per_m2": -38.8, "asymmetry": 0.66, "Vzz_axis": "towards a neighbouring Se", "isotope": "197Au", "quadrupole_coupling_size_MHz": 513, "highest_NQR_line_MHz": 275}, "Se": {"Vzz_1e21_V_per_m2": -26.2, "asymmetry": 0.13}, "F": {"Vzz_1e21_V_per_m2": -0.191, "asymmetry": 0.42}}}, "structure": {"cell": {"a": 6.34, "b": 6.42, "c": 9.298}, "sites": [["Ba", "4g", 0, 0.25, 0.3456], ["Au", "4c", 0, 0, 0], ["Se", "4g", 0, 0.25, 0.7991], ["F", "4b", 0.25, 0, 0.5]], "relaxed_in": "r²SCAN", "starting_structure": "a guess, made by putting other elements into another crystal's structure, and relaxing or resizing it with learned potentials"}, "ground_state": {"method": "r²SCAN", "program": "dft", "energy_above_hull_meV_per_atom": 0, "magnetic_order": "none"}, "notes_on_the_results": {"notes": ["By Löwdin's projections in the DFT code, Au's d orbitals hold 9.72 electrons, and dxy + dx²−y² − (dxz + dyz)/2 − dz² is +0.18, with z along the axis of Vzz. These counts move charge from anions to cations, so they compare only between sites with like neighbours, and to about 0.03 electron. A positive imbalance makes Vzz more positive, but uneven p orbitals, which aren't counted, often outweigh it.", "The gradient at Au is less sure than the known error says. Those of linear gold(I) were 11 to 38% too small, and those of square-planar gold(III) up to 1.9 mm/s off, most of all where the measured one is near zero."]}, "run_times": {"this_property": ["r²SCAN single point with electric field gradients (8 atoms, 192 k-points): 15 s on 4 vCPUs (Intel Xeon).", "r²SCAN single point (8 atoms, 192 k-points): 15 s on 4 vCPUs (AMD EPYC).", "Together these used 2.0 vCPU-minutes."]}}